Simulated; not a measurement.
{"formula": "CsAlP2Se3S4", "space_group": "C2", "property": "relaxed structure and formation energy", "method": {"name": "r²SCAN+rVV10", "program": "dft"}, "notes": ["The hull is built from a list of measured and predicted phases of these elements, in the same method. Most of those were relaxed by a learned potential and then loosely by DFT, which in a few left the potential's cell as it was.", "A label such as Se1 counts that element's sites, in the structure's order.", "Our list of phases has no other structure of this formula, so none was compared.", "The gap in r²SCAN+rVV10 is typically 20 to 30% too narrow, by our tests."], "values": {"formation_energy_eV_per_atom": -0.69, "energy_above_hull_meV_per_atom": 3, "cohesive_energy_eV_per_atom": 3.6, "band_gap_eV": 2.42, "gap_is_direct": false, "least_direct_gap_eV": 2.48, "density_g_per_cm3": 3.29, "volume_Å3_per_atom": 26.95, "magnetic_order": "none", "dimensions_of_bonding": 3, "is_polar": true, "nearest_neighbours_Å": {"P–S": 2.02, "P–Se": 2.17, "Al–S": 2.41, "Cs–Se": 3.61}, "neighbours": {"Cs": "4 Se (2 at 3.61 and 2 at 3.66 Å) and 6 S (2 at 3.61, 2 at 3.72 and 2 at 4.17 Å) [2 more S at 4.50 Å]", "Al": "4 S (2 at 2.41 and 2 at 2.45 Å) and 2 Se at 2.57 Å [AlS₄Se₂ octahedron, angles 83 to 104°]", "P": "2 S at 2.02 and 2.04 Å and 2 Se at 2.17 and 2.30 Å", "Se1": "2 P at 2.30 Å (105° apart) and 2 Cs at 3.61 Å", "Se2": "1 P at 2.17 Å, 1 Al at 2.57 Å (P–Se–Al 113°) and 1 Cs at 3.66 Å", "S1": "1 P at 2.04 Å, 1 Al at 2.41 Å (P–S–Al 86°) and 2 Cs at 3.72 and 4.17 Å", "S2": "1 P at 2.02 Å, 1 Al at 2.45 Å (P–S–Al 85°) and 1 Cs at 3.61 Å"}, "shortest_distances_of_other_pairs_Å": {"Cs–P": 4.33}, "lowest_mixture_of_other_formulas": [{"formula": "CsAlP2S7", "space_group": "C2", "share_of_atoms": 0.571, "formation_energy_eV_per_atom": -0.786, "structure_is_from": "OQMD"}, {"formula": "CsAlP2Se7", "space_group": "C2", "share_of_atoms": 0.429, "formation_energy_eV_per_atom": -0.568, "structure_is_from": "OQMD"}], "energy_above_that_mixture_meV_per_atom": 3}, "structure": {"cell": {"a": 8.81, "b": 9.847, "c": 6.853, "beta": 94.33}, "sites": [["Cs", "2a", 0, 0, 0], ["Al", "2b", 0, 0.6127, 0.5], ["P", "4c", 0.2035, 0.2552, 0.5756], ["Se", "2b", 0, 0.1139, 0.5], ["Se", "4c", 0.1334, 0.4351, 0.729], ["S", "4c", 0.1658, 0.6346, 0.2381], ["S", "4c", 0.174, 0.7795, 0.6598]], "relaxed_in": "r²SCAN+rVV10", "before_relaxation": {"source": "a calculated one from the Open Quantum Materials Database", "space_group": "C2", "cell": {"a": 8.906, "b": 10.001, "c": 7.151, "beta": 95.26}, "sites": [["Cs", "2a", 0, 0, 0], ["Al", "2b", 0, 0.5932, 0.5], ["P", "4c", 0.207, 0.2359, 0.5704], ["Se", "2b", 0, 0.0969, 0.5], ["Se", "4c", 0.1421, 0.4175, 0.7174], ["S", "4c", 0.1624, 0.6158, 0.2487], ["S", "4c", 0.1731, 0.7579, 0.6571]]}}, "notes_on_the_results": {"notes": ["DFT reaches this structure both by itself and after a learned potential has taken the relaxation's first steps. No distortion of lower symmetry was looked for, except any that an order of spins or orbitals brings, so the crystal may be unstable against one.", "Through its 2 Se and 4 S, Al shares edges with 2 P, and corners with 2 P. Through its 2 Se and 2 S, P shares an edge with 1 Al, and corners with 1 Al and 1 P (P–Se–P 105°). That count leaves out Cs.", "The formation energy is relative to bcc Cs, fcc Al, black P (measured enthalpies usually start from red P or else from white P, which lies higher), trigonal Se and orthorhombic S₈.", "No moments survive from a start with parallel spins.", "The band gap is indirect, from a point near k = (0, 0.33, 0) to Γ. At their nearest, the two edges' k-points lie 0.21 Å⁻¹ apart. The least direct gap lies at Γ. Here k is in the reciprocal axes of the conventional cell."], "on_the_method": {"known_error": "On compounds with a large volume per atom in our tests, it missed measured formation enthalpies by 0.06 eV per atom and volumes by 1.7% on average. Its competing phases and elements may have used any of our builds. Put on one zero, their energies agreed within 0.13 meV per atom in nine of ten, but about one magnetic run in fifty ended in another state."}}, "run_times": {"relaxation_and_ground_state": ["The learned potential PET-MAD, first guess at the structure, which DFT may not use (11 atoms): 14 s on 4 vCPUs (AMD EPYC).", "r²SCAN+rVV10 single point, 2 runs (11 atoms, 32 k-points, spin-polarised): 39 to 40 s each on 4 vCPUs (Intel Xeon).", "r²SCAN+rVV10 single point (11 atoms, 144 k-points): 13 s on 16 vCPUs (Intel Xeon).", "r²SCAN+rVV10 relaxation, 2 runs (11 atoms): 18 s (32 k-points, 7 steps) and 18 s (24 k-points, 8 steps) on 16 vCPUs (Intel Xeon).", "r²SCAN+rVV10 single point with band energies (11 atoms, 36 k-points, bands at 85 k-points): 16 s on 16 vCPUs (Intel Xeon).", "r²SCAN+rVV10 single point with band energies (11 atoms, 36 k-points, bands at 14 k-points): 23 s on 4 vCPUs (Intel Xeon).", "Together these used 25 vCPU-minutes."]}}